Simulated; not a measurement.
{"film": "amorphous In–Ga oxide (In:Ga = 3:1)", "defect": "an oxygen vacancy", "method": "Plane-wave PAW DFT in VASP 6.6.1, with the potentials In_d, Ga_d_GW, Zn, O and H, at 450 eV, in a periodic amorphous cell of about 72 metal atoms, made self-consistent at the one k-point (¼, ¼, ¼). Each run begins with a rough one in PBEsol, which in a charged cell gives a BRMIX warning, as it starts from neutral atoms. Every run is a single point at a structure that r²SCAN relaxed in our DFT code, in a cell that a learned potential had quenched. A defect's structure is a minimum from a search about one site. It needn't be the lowest there, nor its charge the stable one. The cell has one defect for about 100 O, and a uniform background cancels any charge. Its O are matched to the perfect film's by the least movement, which also names any vacant site, and a distance from the defect is from the nearest of that site and its H. r²SCAN and LAK are meta-GGAs, and HSE06 is a screened hybrid. A quadrupole coupling, as NMR sees it, is C_Q = eQV_zz/h, where V_zz is the largest principal value in size of the electric field gradient at the nucleus, with the atoms at rest and no spin. η is that tensor's asymmetry, from 0 to 1, and near 1 the sign of C_Q means little. Q is 2.85783 for ²H, −25.58 for ¹⁷O, 772 for ¹¹⁵In, 107 for ⁷¹Ga and 122 for ⁶⁷Zn, in mb (Pyykkö, Mol. Phys. 116, 1328, 2018), the last good to 8%. The cores are frozen, so their polarisation is left out. The atoms described are any H, any hydroxyl's O, the nearest metal to any H on metal and, where electrons are trapped, the nearby metal or pair of metals whose spheres gain most s electrons in r²SCAN. Beside an H, those must also match the metals that hold the electrons in our DFT code. If that leaves no O or no metal, the most changed one is added, which is that within 4 Å whose 1s level the defect moves most, up or down. In, Ga and Zn count as bonded to O within 2.65, 2.35 and 2.5 Å, and to H within 2.45, 2.2 and 2.25, and H to O within 1.3.", "film's_making": "The film is modelled by 8 cubic, periodic and stoichiometric cells of 180 atoms, with no surface and no hydrogen of their own. A learned potential cooled each from a melt, at 10 K/ps from 1,900 to 700 K, at no pressure. r²SCAN relaxed the cells to zero pressure, though a cube keeps a shear stress of about 1 GPa, and aged them: it put a vacancy (neutral, and +2) or a proton at each O, or a hydride beside each metal atom, relaxed, undid that and relaxed again, and kept any form that was over 0.04 eV lower with no O–O or metal–metal bond. A wider search can still find lower ones. A sputtered or ALD film isn't made so, and its structure may differ.", "known_errors": "Against PySCF's r²SCAN with all electrons in 11 small molecules, the gradients at In, Ga and Zn were on average 10 to 12% too small with the usual potentials, and 2 to 4% with semicore ones, which free the next s and p shells. With either they were about 4% too small at O, and 3% too large at H. In four cells of amorphous InGaZnO₄, semicore potentials raised In's by 10%, Ga's by 9% and Zn's by 4%. No value here is corrected for that. In five defects' cells with the usual potentials, a cutoff of 600 eV or four k-points moved an element's in r²SCAN by under 1% on average. No larger cell was tried, and no second code has repeated a film.", "lab_check": "Against seven measured couplings of Zn, Ga and O in crystalline oxides and hydroxides, r²SCAN's median miss was 20%, which misses our bar of 15%, LAK's 20% and HSE06's 18%. r²SCAN's were 20 to 26% too small at three Ga, 43% at the one Zn, and up to 17% too large at three O. With semicore potentials, which we tried afterwards, its median miss was 18%. We found none at In or H, or in a film.", "series": "Quadrupole couplings: oxygen vacancies in amorphous In–Ga oxide (In:Ga = 3:1)", "cell": {"name": "cell 3, site 130", "atoms_with_no_defect": "In54 Ga18 O108", "side_Å": 13.35, "film's_density_g/cm³": 6.51}, "charge": "+2", "metals_about_the_vacant_site_in_the_perfect_film": "In3", "atoms_within_4_Å_of_the_defect_or_described_below,_by_their_numbers_in_this_cell,_xyz_in_Å": "the vacant site: 0.00 0.00 0.00; O 158: 0.06 0.81 1.59; In 9: 2.01 0.70 0.84; In 33: -0.95 -2.06 -1.06; O 89: -1.89 -1.59 0.77; In 6: -0.42 2.31 -1.18; In 28: -2.35 0.53 1.07; O 129: -2.19 1.29 -0.92; O 123: 1.45 2.56 -0.30; O 149: 2.93 0.39 -0.99; O 115: 0.78 -2.18 -2.26; O 82: -1.77 -0.97 -2.78; Ga 67: -0.55 0.92 3.34; O 140: 0.99 -3.38 0.32; O 164: 0.46 1.81 -3.02; O 159: 2.63 -0.77 2.33; O 111: -2.08 -0.11 3.14; O 175: -2.46 2.43 1.99", "nuclei": [{"nucleus": "¹⁷O of atom 89", "is": "the most changed O within 4 Å", "neighbours_(and_how_many_O_each_metal_has)": "In at 2.11 Å (4 O), In at 2.19 Å (6 O), In at 2.27 Å (6 O), In at 2.45 Å (5 O)", "from_the_defect_Å": 2.59, "in_the_perfect_film": "In at 2.14 Å (6 O), In at 2.20 Å (5 O), In at 2.23 Å (5 O), In at 2.31 Å (5 O)", "moved_from_there_Å": 0.21, "in_the_perfect_film_in_r²SCAN": {"C_Q_MHz": 2.28, "η": 0.59}, "C_Q_MHz": {"r²SCAN": -4.21, "LAK": -3.99, "HSE06": -4.41}, "η": {"r²SCAN": 0.45, "LAK": 0.45, "HSE06": 0.45}}, {"nucleus": "¹¹⁵In of atom 33", "is": "the most changed metal within 4 Å", "neighbours": "O at 2.02, 2.11, 2.11 and 2.19 Å; nearest metal Ga at 3.07 Å", "from_the_defect_Å": 2.5, "in_the_perfect_film": "O at 2.05, 2.15, 2.17, 2.23 and 2.24 Å; nearest metal Ga at 3.14 Å", "moved_from_there_Å": 0.34, "in_the_perfect_film_in_r²SCAN": {"C_Q_MHz": 310, "η": 0.65}, "C_Q_MHz": {"r²SCAN": 238, "LAK": 236, "HSE06": 252}, "η": {"r²SCAN": 0.78, "LAK": 0.77, "HSE06": 0.8}}], "other_atoms_within_4_Å": {"columns": "the atom (and its neighbours), its distance from the defect in Å, C_Q in MHz in the perfect film in r²SCAN, the same here in r²SCAN, LAK and HSE06, and η here in r²SCAN", "rows": ["O 158 (In2Ga, was In3Ga) 1.79 -2.99 6.14 5.75 6.39 0.63", "In 9 (5 O, was 6 O) 2.28 182 -194 -191 -208 0.79", "In 6 (5 O) 2.63 -182 283 280 298 0.32", "In 28 (6 O, was 5 O) 2.64 101 116 117 120 0.35", "O 129 (In4) 2.70 4.12 4.28 3.99 4.53 0.38", "O 123 (In3Ga) 2.96 -2.16 -2.23 -2.15 -2.27 0.45", "O 149 (In2Ga) 3.12 4.83 4.72 -4.44 4.94 0.98", "O 115 (In2Ga) 3.24 5.53 5.44 5.12 5.65 0.40", "O 82 (In4) 3.44 -1.97 1.96 1.91 2.02 0.83", "Ga 67 (4 O) 3.51 20.0 -17.6 -17.6 -18.3 0.62", "O 140 (In2Ga) 3.54 2.78 -2.72 -2.48 -2.92 0.85", "O 164 (In4) 3.55 2.83 2.79 2.61 2.87 0.52", "O 159 (In4) 3.60 3.02 -3.18 -3.09 -3.32 0.97", "O 111 (In2Ga) 3.76 -3.21 -3.65 -3.39 -3.83 0.50", "O 175 (In2Ga) 3.99 5.02 5.58 5.21 5.81 0.28"]}, "run_times": ["r²SCAN ground state, with core levels and field gradients, in VASP, 2 runs (179 to 180 atoms): 660 to 694 s each on 16 vCPUs (AMD EPYC, Intel Xeon).", "LAK ground state, with core levels and field gradients, in VASP (179 atoms): 600 s on 16 vCPUs (AMD EPYC).", "HSE06 ground state, with core levels and field gradients, in VASP (179 atoms): 3,029 s on 16 vCPUs (Intel Xeon)."]}